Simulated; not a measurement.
{"formula": "Rb2PdF6", "space_group": "Fm-3m", "property": "point defect", "of": {"defect": "Cl on F's site"}, "method": {"name": "DD-RSH-CAM supercell at one k-point, with the atoms held where r²SCAN left them after a search in PBEsol, and corrected for its size", "program": "VASP 6.6.1, with our DFT code for the band gap and the permittivities, and pydefect 0.10.1 for the correction"}, "notes": ["VASP then ran DD-RSH-CAM on four of the defect's structures and on the perfect cell, with the atoms held. Those are the states that were stable in r²SCAN or might become so, and the hybrid hasn't tested any other charge. The valence-band top is the perfect cell's highest level, moved by r²SCAN's step from its k-point to the true top, and the gap of 9.2 eV is DD-RSH-CAM's by our DFT code. DD-RSH-CAM's share of exact exchange falls from 100% at short range to 44% at long range, which is the inverse of the crystal's electronic permittivity, and is half way between at 0.3 Å. Where a band edge is made of d levels whose shell isn't full, DD-RSH-CAM's gap can be far too wide: by 1 to 3 eV in the monoxides from MnO to NiO (Liu et al., 2020, J. Phys.: Condens. Matter 32, 015502). In our tests it is 0.7 eV too wide in TiO₂, whose shell is empty, and in LiCoO₂, whose cobalt has no moment, it is 6.5 eV where HSE06 gives 4.2.", "Each charge's spin was chosen at a k-point that splits degenerate levels, and in PBEsol unless another came close there, so a higher one may be the true one. An electron that might trap itself beside it wasn't sought. Only the nearest neighbours are listed, so longer bonds may be left out.", "The remaining notes are on the crystal's structure and ground state.", "In our tests on compounds of Rh, Ir, Pd, Pt or Au with oxygen or a halogen, the gap in r²SCAN was typically 30 to 50% narrower than HSE06's, which may itself be too wide."], "caution": "Some of these results are doubtful; see the notes after them.", "values": {"host_band_gap_eV": 9.17, "stable_charges": null, "transition_levels": [{"charges": "+2/+1", "above_valence_band_eV": null, "below_conduction_band_eV": null}, {"charges": "+1/0", "above_valence_band_eV": null, "below_conduction_band_eV": null}]}, "structure": {"cell": {"a": 8.538}, "sites": [["Rb", "8c", 0.25, 0.25, 0.25], ["Pd", "4a", 0, 0, 0], ["F", "24e", 0.2246, 0, 0]], "relaxed_in": "r²SCAN", "starting_structure": "a calculated one from the Materials Project"}, "ground_state": {"method": "r²SCAN", "program": "our DFT code", "energy_above_hull_meV_per_atom": 0, "magnetic_order": "none"}, "notes_on_the_results": {"notes": ["Charges from +2 to −2 were calculated, in a supercell of 54 atoms whose images lie 10.5 Å apart. There, at one mean-value k-point, away from Γ, VASP relaxed 16 defect structures with PBEsol, and then, with r²SCAN, the best at each charge that the defect held. A relaxation stops, often at its first step in the second functional, once it is predicted to gain under 4 meV more in the first or 8 meV in the second, and that gain is counted. One that runs out of steps may have up to 50 meV left. The size correction (after Kumagai and Oba) uses a static permittivity of 4.9.", "The study in r²SCAN has these doubts. A hole traps itself beside it by 0.99 eV, and in the perfect crystal by 0.88 eV, so the defect hardly binds it, and the energy and levels at a charge of +1 aren't counted. The hybrid ran only on its structures, so a level beside a charge of +1 isn't settled here either.", "As the Fermi level rises through the gap, the defect's charge seems to go from +2 to +1, then 0. (+2/+1) isn't settled, and came out 0.81 eV above the valence-band top and 8.37 eV below the conduction-band bottom. (+1/0) isn't settled, and came out 3.20 eV above the valence-band top and 5.97 eV below the conduction-band bottom. No negative state was found to be stable in the gap.", "Counting from the valence-band top, the study from r²SCAN's energies, in HSE06's gap of 4.6 eV, has (+1/0) at 0.99 eV. That puts (+1/0) 3.62 eV below HSE06's conduction-band bottom. That study's energy at a charge of +1 isn't plain r²SCAN's, whose self-interaction tends to spread a carrier. The trapped hole's energy is taken from its orbital, as calculated in the same structure without that carrier. Not all of that study's levels are settled.", "At a charge of 0, it has 1 Pd at 2.25 Å and 4 Rb at 3.17 Å, where F had 1 Pd at 1.92 Å and 4 Rb at 3.03 Å, and lies 0.4 Å off the site. At a charge of +1, with one unpaired electron and 86% of the atoms' spin on one Cl, it has 1 Pd at 2.23 Å and 2 Rb at 3.22 Å, where F had 1 Pd at 1.92 Å and 2 Rb at 3.03 Å, and lies 0.4 Å off the site. At a charge of +2, with two unpaired electrons and 84% of the atoms' spin on one F and one Cl, it has 1 Pd at 2.22 Å, where F had 1 Pd at 1.92 Å, and lies 0.5 Å off the site.", "At a charge of +2, DD-RSH-CAM leaves a force of 4.7 eV/Å, net of any in the perfect cell, on an atom, so that state might gain up to some tenths of an eV by relaxing. With self-interaction taken out, the study in r²SCAN traps a hole 0.99 eV from the valence-band top, at a charge of +1. Methods can differ by half an eV or more on such a carrier, even on one structure.", "Another form of this crystal is 2 meV per atom lower, so this one may be unstable to a distortion that this supercell can't hold."], "on_the_method": {"known_error": "This sort of defect wasn't checked systematically, but donors' levels deeper than 0.1 eV were 0.4 eV from measured ones on average, and anion vacancies' 0.2 eV."}}, "run_times": {"this_property": ["Our DFT code, r²SCAN DFPT permittivity and Born charges with their ground state (9 atoms, 5×5×5 k-mesh, further k-points of its own for the field's response): 15 s on 4 vCPUs (AMD EPYC).", "Our DFT code, RPA@r²SCAN dielectric matrix at one q-point with its ground state (9 atoms, 4 k-points, 649 empty bands, 150 eV screening cutoff): 7 s on 16 vCPUs (AMD EPYC).", "Our DFT code, DD-RSH-CAM single point (9 atoms, 4×4×4 k-mesh): 14 s on 16 vCPUs (AMD EPYC).", "Our DFT code, r²SCAN single point (9 atoms, 4×4×4 k-mesh): 6 s on 4 vCPUs (AMD EPYC).", "Our DFT code, HSE06 single point (9 atoms, 4×4×4 k-mesh): 11 s on 16 vCPUs (AMD EPYC).", "Our DFT code, r²SCAN single point with band energies (9 atoms, 5×5×5 k-mesh, bands at 4 k-points): 7 s on 4 vCPUs (AMD EPYC).", "Our DFT code, r²SCAN DFPT Γ-point phonons, permittivity and Born charges with their ground state (9 atoms, 5×5×5 k-mesh, further k-points of its own for the field's response): 17 s on 16 vCPUs (AMD EPYC).", "pydefect, finite-size charge corrections, 23 runs: 2 to 3 s each on 4 vCPUs (AMD EPYC), summing to 53 s.", "Its runs, timed or not, include those on the perfect crystal, and the semilocal search for the defect's structures."]}}